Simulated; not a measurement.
{"property": "hyperfine couplings of a paramagnetic defect, as ESR and ENDOR would see them", "host": "hexagonal La₂O₃", "formula": "La2O3", "defect": "Cr on a site of La", "symbol": "Cr_La", "charge": 2, "spin_S": "1/2", "method": "Every coupling is calculated by DFT, and not measured, in the plane-wave PAW program VASP 6.6.1 (a patched build), with the tensors as in Szász, Hornos, Marsman and Gali (Phys. Rev. B 88, 075202). Each is under its method's name: the screened hybrid HSE06; DD-PBE0, an unscreened hybrid with a share of 1/ε∞ = 0.225 of exact exchange (with ε∞ from r²SCAN in our DFT code); the meta-GGA r²SCAN; or the GGA PBEsol. With less exact exchange a trapped carrier tends to spread further. The cell has 120 sites, on r²SCAN's lattice from our DFT code, with the Γ point alone, a cutoff of 400 eV and the PAW files Cr_pv, La_GW and O. The starting structure and the spin came from an earlier search over sites, shapes and spins, in r²SCAN and HSE06 in our DFT code. HSE06 relaxed it at that spin, aiming at forces under 0.05 eV/Å. Each method was then made self-consistent at that one structure and spin, from HSE06's orbitals. The contact term includes VASP's perturbative term for the core's polarisation at Cr and O, which VASP finds with a GGA's potential in every method. It leaves out the frozen core's polarisation at La. No quadrupole coupling is given for La, as the field gradient there depends too much on the PAW file or on spin–orbit coupling. The calculation is scalar-relativistic, with no spin–orbit coupling, and so has no g shift and no orbital term. It has no vibrations either. Nuclear spins, moments and abundances are from EasySpin's table, after Stone (IAEA INDC(NDS)-0658 and 0650).", "lab_check": "For transition-metal guests' own nuclei, the method missed its check against 28 measured couplings: HSE06's median error in a coupling's size was 39%, with 8 within 30%. DD-PBE0's was 39%, r²SCAN's 51% and PBEsol's 48%. Even the 16 d³ and d⁵ ions of V to Fe, which have little orbital moment, were all too small in size in HSE06, by 30 to 57%. The 5 d⁷ and d⁸ ions of Co, Ni and Cu, whose orbital term is left out, were all too large, by 15 to 216%. For nuclei other than transition-metal guests' own, the method passed its check against 73 measured couplings of 45 centres: HSE06's median error in a coupling's size was 7%, with 65 within 30%. DD-PBE0's was 7%, r²SCAN's 10% and PBEsol's 19%. HSE06's median error in 16 measured quadrupole couplings' sizes was 8%, and 58 of 71 centres had the point group of their source's model. Signs weren't checked, and many of the measured values were read from abstracts or from others' tables. Another 8 measured centres have no finished calculation.", "known_error": "In tests in HSE06 on a few centres, the largest coupling of the atom with the most spin changed by up to 7% in a cell twice as large (5 centres, in SiC, AlN, Si₃N₄ and HfO₂), by up to 3% with a higher cutoff and finer grids (9 centres), and by under 1% when relaxed further (10). In the first two of those tests, weaker couplings changed by up to 11% and 6%. All of those were at the Γ point. For five more centres in smaller cells of InGaZnO₄, In₂O₃ and ZnO, three of them at a mean-value point, the higher cutoff and finer grids changed none by over 4%. In narrower gaps the spin reaches further, and the errors are larger: for Se⁺ in Si, in PBEsol, 512 sites on a mesh changed the nearest Si's coupling by about 20%, and a weaker one by over a factor of two. Each PAW file was tested on a few small radicals or free ions, against all-electron X2C in PySCF in the same functional, with the coupling's operator by our own code. Each isotope below has VASP's error in a for the worst test with s-like spin, and for the worst with pure p or d spin, whose a comes from polarisation alone, where there was such a test. Those errors are percentages of the all-electron HSE06 value, and a positive one lies on the side away from zero. With p or d spin, much of r²SCAN's and PBEsol's difference from HSE06 in a is this error in the core's treatment, so b and the atoms' spins compare the functionals more fairly. The field gradients weren't tested in that way. Quadrupole couplings of B, Zn, Ga, Ge and In may be somewhat off. Searching 47 defects again, with three times the random moves, found a state that was over 0.1 eV lower at 5 of their 154 stable charges (3%), all in oxides.", "definitions": "Couplings are for H = S·A·I, with the state's whole spin S, and include the sign of the isotope's magnetic moment. The isotropic part a is the contact term. The axial part b is half of the dipolar principal value of largest size, so an axial tensor has a + 2b along its axis and a − b across it. At g = 2, 28.0 MHz splits a line by 1 mT. Vzz is the electric field gradient's principal value of largest size, and η is |Vxx − Vyy|/|Vzz|. In the methods other than HSE06, b and Vzz are from the principal values whose axes lie nearest to HSE06's. An atom's spin is the net spin, in electrons, of all the space that is nearer to it than to any other atom, so a vacancy's is shared among its neighbours. The parts by angular momentum are those within its PAW sphere, which misses much of a diffuse orbital and can take in some of a neighbour's. Places are in Å from the defect's middle. They and the axes are in the Cartesian frame of the primitive cell below. A small v is a vacancy.", "notes": ["In r²SCAN the electrons didn't converge, or VASP stopped with an error, so no values are given there.", "Spin lies in the d shell of Cr. Except in high-spin d⁵ and octahedral d³, the missing orbital term can change its couplings by up to a factor of three, or even their sign."], "structure_in_HSE06": {"in_words": "One Cr lies 0.84 Å from a 7-fold site of La, with 4 O at 1.67 to 1.73 Å.", "atoms_as_element_x_y_z_spin": ["Cr 0.00 0.00 0.00 0.96", "O -0.07 -1.64 0.32 -0.03", "O 1.39 0.88 0.30 -0.03", "O -1.48 0.86 0.24 0.06", "O 0.01 -0.01 -1.73 0.03", "La -2.05 1.17 -2.44 0.00", "La 2.03 1.19 -2.48 0.00", "La -0.03 -2.35 -2.51 0.00", "O 2.29 -1.30 2.41 0.00", "O -0.02 2.67 2.40 0.00", "O -2.33 -1.30 2.43 0.00"]}, "spin_on_all_atoms_by_element": {"HSE06": {"Cr": 0.96, "La": 0.01, "O": 0.03}, "DD-PBE0": {"Cr": 0.95, "La": 0.01, "O": 0.04}, "PBEsol": {"Cr": 0.86, "La": 0.02, "O": 0.12}}, "isotopes": {"⁵³Cr": {"I": "3/2", "γ/2π_MHz/T": -2.411, "Q_barn": -0.15, "natural_abundance_percent": 9.501, "tests_on_radicals": {"with pure d spin": {"all_electron_a_in_HSE06_MHz": 62.9, "VASP's_error_percent": {"HSE06": 1, "r²SCAN": 27, "PBEsol": 7}}}}, "¹³⁹La": {"I": "7/2", "γ/2π_MHz/T": 6.061, "Q_barn": 0.2, "natural_abundance_percent": 99.91, "tests_on_radicals": {"with pure d spin": "none", "with s-like spin": {"all_electron_a_in_HSE06_MHz": 2920, "VASP's_error_percent": {"HSE06": -8, "r²SCAN": -11, "PBEsol": -17}}, "VASP's_error_in_b_in_HSE06_percent": -2}}, "¹⁷O": {"I": "5/2", "γ/2π_MHz/T": -5.774, "Q_barn": -0.0256, "natural_abundance_percent": 0.038, "tests_on_radicals": {"with s-like spin": {"all_electron_a_in_HSE06_MHz": -275, "VASP's_error_percent": {"HSE06": 3, "r²SCAN": 15, "PBEsol": 6}}, "with pure p spin": {"all_electron_a_in_HSE06_MHz": -58.8, "VASP's_error_percent": {"HSE06": 5, "r²SCAN": 69, "PBEsol": 19}}, "VASP's_error_in_b_in_HSE06_percent": 2}}}, "about_the_shells": "No symmetry was imposed on the runs. The approximate point group has those of the crystal's operations that keep the nearby atoms within 0.07 Å (0.2 Å in a flexible network, if its bonds match), and the main spins and their couplings within 15%, in HSE06 or on a mesh if one was run. Spins and tensors are averaged over it, since the supercell and its k-point often have less symmetry than the defect. Where they split like nuclei by more than that, the group found is too low. A shell is the nuclei of one element that lie about as far from the defect's middle and whose principal values match within about 5% of the largest, by symmetry or by chance. Its values are their mean, and its place, neighbours and axis are those of one of them. Only the defect's own atoms, those with the most spin and the most strongly coupled are given, and none that lies nearly as close to the defect's image in the next cell. The values are for one frozen structure, whose spin can be gathered on fewer atoms than ESR finds. A real centre that hops or tunnels between like distortions shows their average, and one on another of the host's sites may differ.", "approximate_point_group": "Cs", "shells": [{"nucleus": "⁵³Cr", "count": 1, "role": "the defect's own and the one with the most spin in HSE06", "place_Å": "0.00 0.00 0.00", "neighbours": "4 O at 1.67 to 1.73 Å", "spin_on_each_atom": {"HSE06": 0.961, "DD-PBE0": 0.949, "PBEsol": 0.865}, "spin_in_its_sphere_in_HSE06": {"s": 0.008, "p": 0.003, "d": 0.95}, "isotropic_a_MHz": {"HSE06": 22.8, "DD-PBE0": 23.0, "PBEsol": 22.2}, "core's_part_of_a_in_HSE06_MHz": 50.7, "axial_b_MHz": {"HSE06": 24.9, "DD-PBE0": 24.8, "PBEsol": 22.8}, "principal_values_in_HSE06_MHz": [72.6, -17.8, 13.4], "axis_of_b_in_HSE06": "0.50 0.87 0.00", "quadrupole_coupling_eQVzz/h_MHz": {"HSE06": 30.8, "DD-PBE0": 30.6, "PBEsol": 28.0}, "η_in_HSE06": 0.3}, {"nucleus": "¹³⁹La", "count": 1, "place_Å": "-2.05 1.17 -2.44", "from_the_nearest_atom_with_the_most_spin_Å": 3.4, "neighbours": "7 O at 2.32 to 2.76 Å", "spin_on_each_atom": {"HSE06": 0.004, "DD-PBE0": 0.004, "PBEsol": 0.008}, "spin_in_its_sphere_in_HSE06": {"s": 0.001, "p": 0.001, "d": 0.001}, "isotropic_a_MHz": {"HSE06": 44.4, "DD-PBE0": 45.1, "PBEsol": 55.6}, "axial_b_MHz": {"HSE06": 4.46, "DD-PBE0": 4.54, "PBEsol": 5.45}, "principal_values_in_HSE06_MHz": [53.3, 40.7, 39.1], "axis_of_b_in_HSE06": "0.64 -0.37 0.67"}, {"nucleus": "¹⁷O", "count": 1, "place_Å": "-1.48 0.86 0.24", "from_the_nearest_atom_with_the_most_spin_Å": 1.72, "neighbours": "1 Cr at 1.72 Å and 3 La at 2.68 to 2.76 Å", "spin_on_each_atom": {"HSE06": 0.058, "DD-PBE0": 0.061, "PBEsol": 0.075}, "spin_in_its_sphere_in_HSE06": {"s": 0.001, "p": 0.041}, "isotropic_a_MHz": {"HSE06": -4.56, "DD-PBE0": -4.32, "PBEsol": -0.88}, "core's_part_of_a_in_HSE06_MHz": 7.77, "axial_b_MHz": {"HSE06": -16.7, "DD-PBE0": -16.7, "PBEsol": -15.6}, "principal_values_in_HSE06_MHz": [-38.0, 13.0, 11.4], "axis_of_b_in_HSE06": "0.18 -0.11 0.98", "quadrupole_coupling_eQVzz/h_MHz": {"HSE06": -3.14, "DD-PBE0": -3.08, "PBEsol": -2.44}, "η_in_HSE06": 0.79}, {"nucleus": "¹⁷O", "count": 1, "place_Å": "0.01 -0.01 -1.73", "from_the_nearest_atom_with_the_most_spin_Å": 1.73, "neighbours": "1 Cr at 1.73 Å and 3 La at 2.47 to 2.48 Å", "spin_on_each_atom": {"HSE06": 0.033, "DD-PBE0": 0.035, "PBEsol": 0.05}, "spin_in_its_sphere_in_HSE06": {"p": 0.022}, "isotropic_a_MHz": {"HSE06": -1.9, "DD-PBE0": -1.81, "PBEsol": 0.13}, "core's_part_of_a_in_HSE06_MHz": 4.39, "axial_b_MHz": {"HSE06": -12.2, "DD-PBE0": -12.2, "PBEsol": -12.0}, "principal_values_in_HSE06_MHz": [-26.3, 10.3, 10.3], "axis_of_b_in_HSE06": "0.87 -0.50 0.02", "quadrupole_coupling_eQVzz/h_MHz": {"HSE06": -4.01, "DD-PBE0": -3.96, "PBEsol": -3.35}, "η_in_HSE06": 0.68}, {"nucleus": "¹⁷O", "count": 2, "place_Å": "-0.07 -1.64 0.32", "from_the_nearest_atom_with_the_most_spin_Å": 1.67, "neighbours": "1 Cr at 1.67 Å and 3 La at 2.70 to 2.92 Å", "spin_on_each_atom": {"HSE06": -0.029, "DD-PBE0": -0.025, "PBEsol": -0.006}, "spin_in_its_sphere_in_HSE06": {"s": -0.001, "p": -0.032}, "isotropic_a_MHz": {"HSE06": 2.55, "DD-PBE0": 2.24, "PBEsol": 1.59}, "core's_part_of_a_in_HSE06_MHz": -4.97, "axial_b_MHz": {"HSE06": -7.63, "DD-PBE0": -7.45, "PBEsol": -6.02}, "principal_values_in_HSE06_MHz": [-12.7, 12.7, 7.69], "axis_of_b_in_HSE06": "0.73 0.25 0.63", "quadrupole_coupling_eQVzz/h_MHz": {"HSE06": 2.46, "DD-PBE0": 2.43, "PBEsol": 2.03}, "η_in_HSE06": 0.35}, {"nucleus": "¹³⁹La", "count": 2, "place_Å": "-0.03 -2.35 -2.51", "from_the_nearest_atom_with_the_most_spin_Å": 3.44, "neighbours": "7 O at 2.32 to 2.92 Å", "spin_on_each_atom": {"HSE06": 0.0, "DD-PBE0": 0.0, "PBEsol": 0.001}, "isotropic_a_MHz": {"HSE06": 5.8, "DD-PBE0": 5.78, "PBEsol": 9.51}, "axial_b_MHz": {"HSE06": -0.66, "DD-PBE0": -0.63, "PBEsol": -0.61}, "principal_values_in_HSE06_MHz": [6.93, 5.99, 4.47], "axis_of_b_in_HSE06": "-0.48 0.69 0.54"}, {"nucleus": "¹³⁹La", "count": 2, "place_Å": "-3.93 -0.07 0.88", "from_the_nearest_atom_with_the_most_spin_Å": 4.03, "neighbours": "7 O at 2.36 to 2.70 Å", "spin_on_each_atom": {"HSE06": 0.0, "DD-PBE0": 0.0, "PBEsol": 0.002}, "isotropic_a_MHz": {"HSE06": -1.99, "DD-PBE0": -2.11, "PBEsol": -1.91}, "axial_b_MHz": {"HSE06": -0.39, "DD-PBE0": -0.38, "PBEsol": -0.36}, "principal_values_in_HSE06_MHz": [-2.77, -1.68, -1.51], "axis_of_b_in_HSE06": "0.84 0.44 -0.31"}, {"nucleus": "¹³⁹La", "count": 2, "place_Å": "-2.06 -3.37 0.88", "from_the_nearest_atom_with_the_most_spin_Å": 4.05, "neighbours": "7 O at 2.35 to 2.70 Å", "spin_on_each_atom": {"HSE06": 0.0, "DD-PBE0": 0.0, "PBEsol": 0.001}, "isotropic_a_MHz": {"HSE06": 2.09, "DD-PBE0": 2.01, "PBEsol": 3.28}, "axial_b_MHz": {"HSE06": -0.3, "DD-PBE0": -0.28, "PBEsol": -0.22}, "principal_values_in_HSE06_MHz": [2.46, 2.32, 1.5], "axis_of_b_in_HSE06": "0.93 0.36 -0.11"}], "agreement_between_methods": {"about": "Each is against HSE06. The overlap is 1 − Σ|s − s′|/Σ(|s| + |s′|) over all atoms, and is 1 where their spins are the same. The counts and the mean are over the shells above that have a principal value of 5 MHz or more in HSE06, and the mean is of the changes' sizes, in the principal value whose axis lies nearest to that of HSE06's largest. DD-PBE0 has nearly HSE06's share of exact exchange in this host, so their agreement is little test.", "DD-PBE0": {"overlap_of_the_atoms'_spins": 0.99, "shells_with_the_same_sign_of_a": "6 of 6", "same_strongest_shell": true, "mean_change_in_the_largest_principal_value_percent": 1}, "PBEsol": {"overlap_of_the_atoms'_spins": 0.91, "shells_with_the_same_sign_of_a": "5 of 6", "same_strongest_shell": true, "mean_change_in_the_largest_principal_value_percent": 22}}, "host_crystal": {"space_group": "P-3m1", "primitive_cell_Å": ["3.9352 0.0000 0.0000", "-1.9676 3.4080 0.0000", "0.0000 0.0000 6.1270"], "supercell_matrix": [[2, 4, 0], [2, -2, 0], [-1, -2, -2]], "nearest_image_Å": 13.6}, "run_times": ["a rough start in PBEsol or PBEsol+U, an HSE06 relaxation, and the couplings in HSE06 and then in the three other methods, in VASP (120 atoms): 34,231 s on 16 vCPUs (AMD EPYC)."]}